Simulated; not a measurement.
{"formula": "SrPd3O6", "space_group": "Cmmm", "property": "lattice thermal conductivity", "of": {"temperature_K": 300}, "method": {"name": "the phonons' Boltzmann equation with three-phonon, four-phonon and isotope scattering but none by electrons, and wave-like tunnelling between branches, on forces from r²SCAN", "program": "The DFT code, phono3py 4.13 and FourPhonon 1.3, with our own scripts for the force constants", "known_error": "In our test of r²SCAN near 300 K on 44 crystals that are bonded in three dimensions, it lay typically 13% above single crystals' measured values and 50% above polycrystals', and one in ten was off by a factor of 2. None of those was a metal or a magnet, or held hydrogen."}, "notes": ["The conductivity is a mean over directions, for the perfect lattice as it is at 0 K, whether or not that survives to this temperature.", "The force constants were fitted to the forces in 128 randomly displaced supercells, without the long-range forces of Born charges, which need a gap.", "In r²SCAN the crystal has no gap, or one of under 0.1 eV. Heat that electrons carry, which is most of a good metal's, is left out, and so is their scattering of phonons. In our test, InAs, InSb and black phosphorus, whose calculated gaps are under 0.1 eV, came within 13% of their measured conductivities. Cu, TiC and θ-TaN came within 15% of the lattice's part in published calculations that have that scattering, but W was 4 times as high. Al was about 2 to 3.5 times as high as published even without it. TiN, HfN, TaC and NbC, which were checked for their high values, were 4 to 9 times as high as published lattice parts.", "The strongest bonds set the cubic forces' share, which says little of a loosely held atom.", "The carriers' medians are weighted by the heat that each mode carries, and that of the free path needn't be the product of the other two. These medians follow whichever modes still carry the heat, so more scattering can raise them.", "Branches are counted from the lowest at each wavevector.", "The phonons' mesh has 910 wavevectors, and a listed mode's share of the heat is that of all its equivalent wavevectors together. The modes nearest Γ also stand for the longer waves that the mesh misses, so their shares, and those of the lowest frequencies, depend on the mesh.", "Tunnelling between branches is in the conductivity, and is left out of the shares of the heat and of the medians.", "The grains' walls are taken to scatter every phonon. The values by axis within one grain include tunnelling.", "The crystal is taken as perfectly ordered, and any mixing of its elements on one kind of site, as in a solid solution, would usually lower the conductivity, and greatly if their masses differ widely.", "An element's sites are numbered in the order in which the structure lists them.", "The heat capacity and the diffusivity too are the vibrations' alone.", "The supercells' electrons are smeared by 0.2 eV, which weakens any anomaly that comes from the Fermi surface.", "Wavevectors q are in the reciprocal axes of the conventional cell."], "caution": "The crystal's structure or ground state is in some doubt; see the notes after the results.", "structure": {"cell": {"a": 7.314, "b": 10.38, "c": 3.192}, "sites": [["Sr", "2a", 0, 0, 0], ["Pd", "2b", 0.5, 0, 0], ["Pd", "4f", 0.25, 0.25, 0.5], ["O", "4j", 0, 0.1751, 0.5], ["O", "8p", 0.201, 0.3695, 0]], "relaxed_in": "r²SCAN", "starting_structure": "a calculated one, made by putting other elements into a structure from the Materials Project or the Crystallography Open Database and relaxing it with the learned potential PET-OMat"}, "values": {"conductivity_W_per_m_K": 35, "conductivity_by_axis_W_per_m_K": {"a": 35, "b": 33, "c": 37}, "isotopically_pure_conductivity_W_per_m_K": 36, "conductivity_in_100_nm_grains_W_per_m_K": 15, "conductivity_by_axis_within_one_100_nm_grain_W_per_m_K": {"a": 15, "b": 13, "c": 19}, "frequency_below_which_heat_is_carried_in_100_nm_grains_cm-1": {"50%": 123, "90%": 286}, "percent_of_heat_by_the_lowest_three_branches_in_100_nm_grains": 49, "lattice_thermal_diffusivity_mm2_per_s": 13, "isochoric_heat_capacity_MJ_per_m3_K": 2.6, "heat_carriers": {"median_free_path_nm": 160, "median_speed_km_per_s": 3.1, "median_lifetime_ps": 41, "percent_of_heat_capacity_that_carries_half_the_heat": 1.1}, "frequency_below_which_heat_is_carried_cm-1": {"50%": 71, "90%": 207}, "percent_of_heat_by_frequency_cm-1": {"0 to 50": 33, "50 to 100": 34, "100 to 150": 12, "150 to 200": 9, "200 to 250": 5, "250 to 300": 2, "over 300": 4}, "percent_of_heat_by_branch": {"1": 28, "2": 22, "3": 23, "4": 3, "5": 3, "6": 3, "7 to 30": 18}, "modes_that_carry_the_most_heat": [{"branch": 3, "at": "q = (0, 1/5, 0)", "equivalent_wavevectors": 2, "frequency_cm-1": 42, "speed_km_per_s": 6.5, "lifetime_ps": 170, "percent_of_heat": 2.6}, {"branch": 3, "at": "q = (1/7, 1/5, 1/13)", "equivalent_wavevectors": 8, "frequency_cm-1": 72, "speed_km_per_s": 6.1, "lifetime_ps": 55, "percent_of_heat": 2.5}, {"branch": 1, "at": "q = (1/7, 1/5, 1/13)", "equivalent_wavevectors": 8, "frequency_cm-1": 36, "speed_km_per_s": 3.0, "lifetime_ps": 210, "percent_of_heat": 2.4}, {"branch": 2, "at": "q = (0, 0, 1/13)", "equivalent_wavevectors": 2, "frequency_cm-1": 20, "speed_km_per_s": 2.5, "lifetime_ps": 790, "percent_of_heat": 2.4}, {"branch": 1, "at": "q = (1/7, 1/5, 0)", "equivalent_wavevectors": 4, "frequency_cm-1": 23, "speed_km_per_s": 2.6, "lifetime_ps": 510, "percent_of_heat": 2.1}, {"branch": 3, "at": "q = (1/7, 0, 0)", "equivalent_wavevectors": 2, "frequency_cm-1": 46, "speed_km_per_s": 7.0, "lifetime_ps": 120, "percent_of_heat": 2.1}, {"branch": 1, "at": "q = (0, 1/5, 0)", "equivalent_wavevectors": 2, "frequency_cm-1": 15, "speed_km_per_s": 2.4, "lifetime_ps": 980, "percent_of_heat": 2.0}, {"branch": 1, "at": "q = (1/7, 0, 0)", "equivalent_wavevectors": 2, "frequency_cm-1": 17, "speed_km_per_s": 2.6, "lifetime_ps": 800, "percent_of_heat": 1.9}], "heat_capacity_weighted_anharmonic_linewidth_percent_of_frequency": 0.56, "cubic_forces_at_classical_thermal_displacements_percent_of_harmonic": 14, "four_phonon_percent_of_heat_carrying_phonons_scattering": 6, "tunnelling_percent_of_conductivity": 1}, "ground_state": {"method": "r²SCAN", "program": "dft", "energy_above_hull_meV_per_atom": 0, "magnetic_order": "none"}, "notes_on_the_results": {"notes": ["The conductivity would be 7% higher without four-phonon scattering, and unchanged in the relaxation-time approximation.", "Our own correction for the longest sound waves, which phono3py's mesh samples poorly, gives 13% of the conductivity.", "By the fitted force constants, the lowest optical mode at Γ is 110 cm⁻¹, moving the atoms mostly along c, with 65% of its kinetic energy on Sr and 26% on Pd (22% on Pd1); and the lowest mode of the waves that double the cell, at q = (1/2, 1/2, 0), is 63 cm⁻¹, moving the atoms mostly along c, with 42% of its kinetic energy on Sr, 37% on Pd (37% on Pd2) and 21% on O (12% on O1). A mode can be low because its atoms are heavy, so these shares needn't show which atom is held most loosely.", "A separate calculation of its harmonic spectrum, by frozen waves, found no imaginary mode at its own wavevectors.", "The remaining notes are on the crystal's structure and ground state.", "The ground state's bands, in r²SCAN, touch or overlap only slightly, and that functional can close a real gap."]}, "run_times": {"this_property": ["Drawing of randomly displaced supercells: 1 s on 4 vCPUs (AMD EPYC).", "r²SCAN single point, 132 runs: from 13 s (30 atoms, 48 k-points) to 52 s (50 atoms, 3×3×3 k-mesh) on 16 vCPUs, summing to 50 min.", "phono3py and FourPhonon, phonon Boltzmann transport with three-phonon scattering and randomly sampled four-phonon processes, after a fit of force constants to given forces (10 atoms, 910 three-phonon q-points): 3.5 min on 16 vCPUs (AMD EPYC).", "Together these used 14 vCPU-hours."]}}